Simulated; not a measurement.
{"formula": "La4SnSbN", "space_group": "Cmcm", "property": "magnetic ground state among collinear orders", "method": {"name": "r²SCAN+rVV10", "program": "dft", "known_error": "On metals with no moment on V to Ni or in an f shell in our tests, it told rightly whether a magnet has a net moment or is an antiferromagnet in 4 of 7, gave moments to 7 of 18 that have no magnetic order, and made weak magnets' moments several times too large. Its competing phases and elements may have used any of our builds. Put on one zero, their energies agreed within 0.13 meV per atom in nine of ten, but about one magnetic run in fifty ended in another state."}, "notes": ["The moments are spins alone, and a site's is that within a sphere whose radius is about 0.4 of its atom's shortest bond.", "A label such as La1 counts that element's sites, in the structure's order.", "The values with spin–orbit coupling rest on a further run, with no atom moved and the spins started along c. All the others leave it out.", "The polarisation is averaged over about 0.1 eV.", "r²SCAN+rVV10 can give a metal moments that are too large, or that the real one lacks, and can choose the wrong order."], "caution": "Some of these results are doubtful; see the notes after them.", "structure": {"cell": {"a": 6.884, "b": 17.501, "c": 6.898}, "sites": [["La", "4c", 0, 0.0758, 0.25], ["La", "4c", 0, 0.4176, 0.25], ["La", "8d", 0.25, 0.25, 0], ["Sn", "4c", 0, 0.6094, 0.25], ["Sb", "4c", 0, 0.8889, 0.25], ["N", "4c", 0, 0.2756, 0.25]], "relaxed_in": "r²SCAN+rVV10", "starting_structure": "a calculated one from the Alexandria database"}, "values": {"magnetic_order": "ferromagnetic", "kind_of_order_is_decided_in_this_method": true, "net_moment_μB_per_formula_unit": 1.33, "magnetisation_T": 0.074, "site_moments_μB": {"La1": 0.28, "La3": 0.06, "Sn": -0.03}, "spin_polarisation_at_fermi_level_percent": 16, "with_spin_orbit": {"sizes_of_spin_moments_μB": {"La": {"from": 0.03, "to": 0.29}}, "net_spin_moment_μB_per_formula_unit": 1.48}, "without_it_on_the_same_k_points": {"sizes_of_spin_moments_μB": {"La": {"from": 0.03, "to": 0.29}}, "net_spin_moment_μB_per_formula_unit": 1.48}, "list_of_orders": [{"order": "parallel spins", "energy_meV_per_magnetic_atom": 0}, {"order": "spins opposed in half of the La1–La1 pairs at 4.35 Å, none of the other La1–La1 pairs at 6.88 Å and half of the La1–La1 pairs at 7.80 Å (0.2 μB on La)", "energy_meV_per_magnetic_atom": 27}, {"order": "spins opposed in all of the La1–La1 pairs at 4.35 Å, none of the other La1–La1 pairs at 6.88 Å and none of the La1–La1 pairs at 7.80 Å (0.2 μB on La)", "energy_meV_per_magnetic_atom": 31}]}, "ground_state": {"method": "r²SCAN+rVV10", "program": "dft", "energy_above_hull_meV_per_atom": 68}, "notes_on_the_results": {"notes": ["By their coarse meshes of k-points, the list's energies can be several meV off.", "This is the lowest state found from ten collinear starts. The list's distances and energies, per magnetic atom, are from rougher runs with fewer k-points, on the structure relaxed from parallel spins. With the two compared states relaxed and with the full k-points, the best other state lies 22 meV per magnetic atom higher. Most of the moment lies outside the spheres of the atoms that count as magnetic, so these energies aren't couplings between those atoms' spins. The list leaves out further states, from +31 up. The atoms that count as magnetic here are 1/4 of the La."]}}